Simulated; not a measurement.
{"formula": "Ca2FeIr3Ge4", "space_group": "P-4m2", "property": "Mössbauer parameters", "of": {"nucleus": "193Ir"}, "method": {"name": "r²SCAN", "program": "dft", "known_error": "These runs use the DFT code's usual PAW data, as the ground state did."}, "notes": ["The hyperfine field rests on the calculated magnetic order, leaves out its orbital and dipolar parts, which can be as large, and isn't given as a value. It has hardly been tested at this nucleus, and may be several times off.", "Spin–orbit coupling is left out, which can move the gradients at and beside Ir. In our tests it moved some heavy elements' by next to nothing, and Bi's in Bi₂Se₃ by over half.", "The gradients are those of the magnetic state, whose order, uneven filling of the orbitals or slight distortion can give a site a gradient or an asymmetry that the structure's symmetry forbids.", "A range runs over a site's atoms, which the magnetic state makes differ.", "The remaining notes are on the crystal's structure and ground state.", "r²SCAN puts the magnetic metals Cr, Fe and Co too low in energy beside many of their compounds, so one that has been made can seem unstable, most of all where that element is among its competing phases.", "r²SCAN can give a metal moments that are too large, or that the real one lacks, and can choose the wrong order."], "caution": "The crystal's structure or ground state is in some doubt; see the notes after the results.", "structure": {"cell": {"a": 4.121, "c": 10.513}, "sites": [["Ca", "2g", 0, 0.5, 0.2487], ["Fe", "1a", 0, 0, 0], ["Ir", "1b", 0.5, 0.5, 0], ["Ir", "2g", 0, 0.5, 0.6296], ["Ge", "1c", 0.5, 0.5, 0.5], ["Ge", "1d", 0, 0, 0.5], ["Ge", "2g", 0, 0.5, 0.8668]], "relaxed_in": "r²SCAN", "starting_structure": "a calculated one from the Alexandria database"}, "values": {"sites": {"Ir1": {"isomer_shift_mm_per_s": -0.13, "quadrupole_splitting_mm_per_s": 0.76, "Vzz_1e21_V_per_m2": 4.49, "asymmetry": 0.79, "Vzz_axis": "along c", "contact_hyperfine_field_T": null}, "Ir2": {"isomer_shift_mm_per_s": {"from": 0.92, "to": 0.98}, "quadrupole_splitting_mm_per_s": {"from": -2.46, "to": -1.99}, "Vzz_1e21_V_per_m2": {"from": -15.9, "to": -12.5}, "asymmetry": {"from": 0.07, "to": 0.45}, "Vzz_axis": "along c (towards a neighbouring Ge)", "contact_hyperfine_field_T": null}}, "mean_isomer_shift_mm_per_s": 0.59}, "ground_state": {"method": "r²SCAN", "program": "dft", "energy_above_hull_meV_per_atom": 87, "magnetic_order": "antiferromagnetic"}, "notes_on_the_results": {"notes": ["The parameters are for atoms at rest. Velocities are for the γ ray of 73 keV. The splitting has the sign of eQVzz, for the ground level's tabulated quadrupole moment Q of +751 mb (Stone, IAEA, INDC(NDS)-0833, 2021). A site's number counts its element's sites in the structure's order.", "At Ir1 the calculation gives a contact hyperfine field of zero.", "At Ir2 the calculation gives a contact hyperfine field of size 0.0 to 12.3 T.", "By Löwdin's projections in the DFT code, Ir1's d orbitals hold 8.13 electrons, and dxy + dx²−y² − (dxz + dyz)/2 − dz² is −0.08, with z along the axis of Vzz; Ir2's d orbitals hold 8.18 electrons, and dxy + dx²−y² − (dxz + dyz)/2 − dz² is +0.02, with z along the axis of Vzz. These counts move charge from anions to cations, so they compare only between sites with like neighbours, and to about 0.03 electron. A positive imbalance makes Vzz more positive, but uneven p orbitals, which aren't counted, often outweigh it.", "The isomer shift is against Ir metal, from the density at the nucleus by a straight line that is fitted to the measured shifts of 7 sites. So few sites make the known error itself unsure, and five of them are complex ions, which we calculated in salts of our own choice.", "The remaining notes are on the crystal's structure and ground state.", "In its magnetic order, a distortion strains the crystal by up to 0.7% and shifts atoms by up to 0.01 Å, which is averaged out in the structure that is given."]}, "run_times": {"this_property": ["r²SCAN single point with electric field gradients (20 atoms, 528 k-points, spin-polarised): 6.2 min on 16 vCPUs (Intel Xeon).", "r²SCAN single point with electric field gradients on a coarser k-mesh as a check (20 atoms, 240 k-points, spin-polarised): 2.1 min on 16 vCPUs (Intel Xeon).", "r²SCAN single point (20 atoms, 240 k-points, spin-polarised): 88 s on 16 vCPUs (AMD EPYC).", "Together these used 2.6 vCPU-hours."]}}